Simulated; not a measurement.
{"formula": "PuSbTe", "space_group": "P4/nmm", "property": "Bader charges", "method": {"name": "r²SCAN+rVV10, with Bader's analysis of the density", "program": "our DFT code", "known_error": "In our tests on over 100 crystals, our DFT code's and VASP's mean charges of an element differed by 0.01 e in the median, and by about 0.3 e at most, in perchlorates, where our DFT code's match a calculation with all the electrons."}, "notes": ["A Bader charge is not an oxidation state: in a salt it's usually smaller, and in an alloy it also counts how the atoms share the space.", "Our own script averages the atoms' charges, and gives any maximum of the density on a bond between two like atoms of a non-metal or metalloid to those atoms.", "Electrons between the atoms, as in an electride, count as an atom's unless the density has a maximum there.", "The values leave out spin–orbit coupling.", "The remaining notes are on the crystal's structure and ground state.", "A partly filled 5f shell has several states in r²SCAN, and a calculation can end in one that is up to 0.1 eV per atom above the lowest, with another gap and another ranking of the magnetic orders. In our tests, r²SCAN's volumes for metals with moments on plutonium ran from 6% too small to 10% too large.", "The ground state's moments on plutonium are the spins alone, without the orbital moments that spin–orbit coupling brings. The real moments on plutonium, and their order, may be quite different, and in many such metals they vanish.", "DFT can miss strong correlation in the 5f bands of plutonium, so the real states at the Fermi level may be quite different.", "r²SCAN+rVV10 can give a metal moments that are too large, or that the real one lacks, and can choose the wrong order."], "values": {"mean_charges_e": {"Pu": 1.48, "Sb": -0.45, "Te": -1.03}, "mean_basin_volumes_Å3": {"Pu": 21.9, "Sb": 28.8, "Te": 35.3}}, "structure": {"origin_choice": 2, "cell": {"a": 4.324, "c": 9.202}, "sites": [["Pu", "2c", 0.25, 0.25, 0.2778], ["Sb", "2a", 0.75, 0.25, 0], ["Te", "2c", 0.25, 0.25, 0.6337]], "relaxed_in": "r²SCAN+rVV10", "starting_structure": "a calculated one from the Materials Project"}, "ground_state": {"method": "r²SCAN+rVV10", "program": "our DFT code", "energy_above_hull_meV_per_atom": 0, "magnetic_order": "antiferromagnetic"}, "run_times": {"this_property": ["Our DFT code, r²SCAN+rVV10 single point with Bader charges (12 atoms, 256 k-points, spin-polarised): 40 s on 16 vCPUs (AMD EPYC)."]}}